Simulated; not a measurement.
{"formula": "KScTeSe", "space_group": "R3m", "property": "effective masses", "method": {"name": "r²SCAN+rVV10 without spin–orbit coupling or phonons, as the bare bands' conductivity masses, averaged over each edge's carriers at 300 K", "program": "The DFT code and BoltzTraP2 26.3.1", "known_error": "In our tests against HSE06 with spin–orbit coupling, r²SCAN's mean masses were 8% off for the electrons of 12 semiconductors and 13% off for the holes of nine, which were mostly too light."}, "notes": ["A carrier's mass is the harmonic mean over directions.", "The distance to the next band is the least at one k-point, among the states within 0.1 eV of the edge.", "Spin–orbit coupling on its heavy atoms can change the masses markedly.", "Spin–orbit coupling splits a degenerate valence top, and can make the holes' density-of-states mass lighter.", "Coordinates of k are in the reciprocal axes of the conventional cell.", "The remaining notes are on the crystal's structure and ground state.", "Without spin–orbit coupling, a narrow gap in r²SCAN+rVV10 of a compound of Sb, Te, Hg or Tl can be too wide as well as too narrow.", "With spin–orbit coupling a gap in r²SCAN+rVV10 is usually too narrow, so it needn't be nearer the real one than the gap without."], "values": {"electron_mass_mₑ": 0.71, "electron_masses_by_direction_mₑ": {"in the ab plane": 0.59, "along c": 1.2}, "electron_density_of_states_mass_mₑ": 2.0, "effective_density_of_conduction_states_at_300_K_per_cm3": 7.3e+19, "conduction_bottom_at": "zone-boundary point k = (0, 0.5, 1)", "distance_to_the_next_conduction_band_eV": 1.18, "hole_mass_mₑ": 0.5, "hole_masses_by_direction_mₑ": {"in the ab plane": 0.35, "along c": 3.5}, "hole_density_of_states_mass_mₑ": 1.1, "effective_density_of_valence_states_at_300_K_per_cm3": 2.9e+19, "valence_top_at": "Γ", "distance_to_the_next_valence_band_eV": 0.0}, "structure": {"cell": {"a": 4.118, "c": 23.435}, "sites": [["K", "3a", 0, 0, 0], ["Sc", "3a", 0, 0, 0.4884], ["Te", "3a", 0, 0, 0.2277], ["Se", "3a", 0, 0, 0.7616]], "relaxed_in": "r²SCAN+rVV10", "starting_structure": "a calculated one from the Open Quantum Materials Database"}, "ground_state": {"method": "r²SCAN+rVV10", "program": "dft", "energy_above_hull_meV_per_atom": 16, "magnetic_order": "none"}, "notes_on_the_results": {"notes": ["Two bands meet at the valence top, to within 5 meV."]}, "run_times": {"this_property": ["r²SCAN+rVV10 single point with band energies, 6 runs (4 atoms, 100 k-points): from 10 s (bands at 58 k-points) to 30 s (bands at 320 k-points) on 4 vCPUs (Intel Xeon), summing to 2.2 min.", "BoltzTraP2, band interpolation and Boltzmann transport (4 atoms, 3 bands, 644 irreducible k-points): 46 s on 4 vCPUs (AMD EPYC).", "Together these used 12 vCPU-minutes."]}}